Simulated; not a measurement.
{"formula": "Sr8Ir2In", "space_group": "C2/m", "property": "orbital make-up of the electronic states", "method": {"name": "r²SCAN, with Löwdin's projections of the states", "program": "our DFT code", "known_error": "In our tests on 61 crystals, our DFT code and VASP agreed within 0.05 eV on a centre and 1 point on a share nine times in ten, but another choice of orbitals often changes a share by 10 to 60% of itself, and typically moves a centre by 0.1 eV, or by 0.3 for an early metal's d and 0.7 for a metal's p."}, "notes": ["Our DFT code projects the states on free atoms' orbitals, made orthogonal by Löwdin's method, and our own script averages over energy, so counts and shares are approximate.", "A shell's centre is the mean energy of the middle 80% of its filled states, over all its element's atoms, and its marks are the means around their 10% and 90% points. Its count includes its share of the bonds, so a formally empty shell has one too.", "Energies are from the Fermi level, and states are counted down to −12 eV, or −17 for In 5s and In 5p. A shell may have gaps between its marks, so its centre is a mean and needn't be a level. Weight in a distant band can pull a mark far out, and the centre too.", "Densities of states are of both spins, and are converged to about 5%, except beside narrow peaks and in dips. Those at the Fermi level are averaged over about 0.1 eV, so beside a steep edge they take in its tail.", "The rest of the states lies in shells that aren't named, such as most elements' outer s, or in no orbital, as between the atoms. Most metals' empty p shells aren't projected on, so their neighbours' counts and shares take in part of that weight.", "The empty d shell of Sr is projected on for the shares, and not for the counts.", "The d shell of Sr is wide enough to take in part of the neighbours' states, so its weight at the Fermi level can be too high.", "These states are calculated without spin–orbit coupling, which would split In 5p and Ir 5d."], "caution": "The crystal's structure or ground state is in some doubt; see the notes after the results.", "values": {"filled_shells": {"Ir 5d": {"electrons_per_atom": 8.9, "centre_eV": -1.76, "lower_mark_eV": -2.0, "upper_mark_eV": -1.4}, "In 5s": {"electrons_per_atom": 1.7, "centre_eV": -5.07, "lower_mark_eV": -5.4, "upper_mark_eV": -2.8}, "In 5p": {"electrons_per_atom": 3.4, "centre_eV": -1.01, "lower_mark_eV": -2.0, "upper_mark_eV": -0.2}}, "states_at_the_fermi_level_per_eV_per_atom": 0.74, "mean_states_per_eV_per_atom_in_ranges_from_the_fermi_level": {"−1.5 to 0 eV": 0.63, "−0.3 to 0 eV": 0.64, "0 to 0.3 eV": 0.76, "0 to 1.5 eV": 0.84}, "shares_at_the_fermi_level_percent": {"Sr 4d": 58, "In 5p": 16, "Ir 5d": 6, "the rest": 20}, "states_at_the_fermi_level_per_eV_per_atom_of_its_element": {"Sr 4d": 0.59, "Ir 5d": 0.23, "In 5s": 0.023, "In 5p": 1.29}}, "structure": {"cell": {"a": 9.65, "b": 14.065, "c": 6.038, "beta": 102.47}, "sites": [["Sr", "4g", 0, 0.2483, 0], ["Sr", "4i", 0.3818, 0, 0.2148], ["Sr", "8j", 0.1925, 0.1366, 0.5792], ["Ir", "4h", 0, 0.3152, 0.5], ["In", "2a", 0, 0, 0]], "relaxed_in": "r²SCAN", "starting_structure": "a calculated one from the Alexandria database"}, "ground_state": {"method": "r²SCAN", "program": "our DFT code", "energy_above_hull_meV_per_atom": 84, "magnetic_order": "ferromagnetic", "kind_of_order_is_decided_in_this_method": false}, "notes_on_the_results": {"notes": ["Within 1.5 eV of the Fermi level the density of states, per eV and atom and averaged over about 0.1 eV, is highest (1.47) at the lower end of that range. Within 1.5 eV of the Fermi level it is lowest (0.41) at −0.80 eV.", "The remaining notes are on the crystal's structure and ground state.", "The magnetic order is undecided, since no order with opposed spins was tried. DFT often gives a metal weak moments that the real one lacks, so this one's may not be real."]}, "run_times": {"this_property": ["Our DFT code, r²SCAN single point with density of states, 4 runs (11 atoms, 891-point k-mesh for the density of states, spin-polarised): from 2.3 min (150 k-points) to 4.8 min (441 k-points) on 16 vCPUs (AMD EPYC), summing to 13 min.", "Of these, the runs added for the analysis of the shells (methods run: r²SCAN) used 86 vCPU-minutes.", "Of these, the runs added for the analysis of the Fermi level (methods run: r²SCAN) used 2.1 vCPU-hours.", "A calculation may also rest on runs that weren't added for it."]}}